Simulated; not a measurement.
{"material": "amorphous Ti₀.₈Hf₀.₂O₂ on monolayer WS₂", "family": "amorphous insulators on monolayer channels", "design": {"channel": "WS2", "host": "Ti", "guest": "Hf", "share": 0.2, "nitrogen": 0}, "what": "one periodic stack of amorphous Ti₀.₈Hf₀.₂O₂ and monolayer WS₂, with two interfaces", "formula": "Hf8Ti32W12H8O84S24", "method": "A stack is periodic, with one perfect trigonal prismatic sheet of 12 formula units between the two faces of a film of the insulator. The film was melted and quenched alone by the learned potential PET-MAD, with every mass set to 25 u, and four hydrogens on each face, which extra anions balance (two H₂O in an oxide). Restraints kept it within 21 Å, the anions apart, and each hydrogen on an anion near its face. That potential, with D3's dispersion, laid the sheet on the film and set the stack's height. Then r²SCAN+rVV10 relaxed its atoms for up to about eight steps at Γ, and r²SCAN at one other k-point lined up the sheet and the film's middle by the potentials at their atoms. The insulator's edges are medians over 6 cells of the glass alone, which PET-MAD quenched and r²SCAN relaxed. They are from PBE0 with 1/ε∞ of exact exchange, in one snapshot of PET-MAD's zero-point and 300 K vibrations. The sheet is cut from the 2H crystal, as r²SCAN+rVV10 relaxes that. Its edges are the free sheet's in HSE06, each moved as spin–orbit coupling moves r²SCAN's. The code is our DFT code, but for the crystal, the spin–orbit shifts and the glass's ε∞, which are VASP's.", "check_against_measurements": {"summary": "This method failed its check, against 20 barriers for holes by photoemission on MoS₂ and WS₂ of one or more layers. A change of insulator was 1.31 eV off (root mean square), where 0.5 was allowed and predicting no change gives 1.28. The values were 1.0 eV off, and the worst, one each of TiO₂ and ZnO, 2.5 eV. Three changes of channel on silica were 0.95 eV off, against 0.57. Six conduction edges by internal photoemission were from 0.4 eV too low to 1.4 eV too high. These figures are from before hydrogen was tethered to the anions in the melt. The channel's gap, which the barrier for electrons subtracts, is unchecked, as are the density, the permittivity and the bonds.", "properties": {}}, "caveats": ["The barriers rest on the dipoles of the film's faces, which the potential and the assumed amount of hydrogen set, and the standard errors leave that out. The potential feels no long-range field, and nothing keeps a film unpolarised. So a stack's barriers are for the film's middle, between faces whose own can differ by 2 eV. An insulator that is grown on a sheet may meet it quite differently, and its screening of the sheet's gap isn't included.", "A stack has a gap if r²SCAN gives it over 0.3 eV at its one k-point. The others are averaged in, and the mean is unsound if they are the majority.", "By our own rule, a cell is partly crystallised if its cations' strongest Bragg peak is over half a perfect crystal's. Glassy ones have 0.15 to 0.4 of it, and some lie between.", "The hybrid's gaps of these glasses can miss those of real films by about 2 eV either way. Silica's is 9.9 eV against a measured 8.9 (Afanas'ev and Stesmans, 2000).", "The quick quench leaves defects in some films, such as molecules of water, or silicon with under four anions."], "this_stack": {"electron_barrier_ev": -0.008, "hole_barrier_ev": 2.724, "r2scan_gap_at_one_k_point_ev": 1.474}, "mean_of_all_stacks": {"electron_barrier_ev": 0.194, "hole_barrier_ev": 2.522, "percent_with_a_gap": 100.0}, "partly_crystallised": false, "strongest_bragg_peak_of_the_cations": 0.207, "closest_pair_across_without_hydrogen": {"atoms": "S–O", "angstrom": 2.9}, "hydrogens_on_no_anion": 0, "quench_ps": 13.8, "structure_from_learned_potential": {"lattice_angstrom": [[10.97, 0.0, 0.0], [-5.485, 9.5, 0.0], [0.0, 0.0, 25.894]], "sites_fractional": [["W", 0.1863, 0.6796, 0.047], ["S", 0.8515, 0.3445, 0.9867], ["S", 0.8533, 0.3468, 0.1074], ["W", 0.3526, 0.0127, 0.0477], ["S", 0.0204, 0.6803, 0.9864], ["S", 0.02, 0.6799, 0.1072], ["W", 0.186, 0.1795, 0.0471], ["S", 0.8528, 0.8464, 0.9869], ["S", 0.8528, 0.8457, 0.1076], ["W", 0.3528, 0.5124, 0.0471], ["S", 0.0191, 0.179, 0.9868], ["S", 0.0201, 0.1806, 0.1075], ["W", 0.5197, 0.8459, 0.0473], ["S", 0.1868, 0.5132, 0.9865], ["S", 0.1864, 0.513, 0.1072], ["W", 0.5188, 0.3467, 0.0479], ["S", 0.1875, 0.0132, 0.9869], ["S", 0.1863, 0.0133, 0.1077], ["W", 0.6866, 0.6802, 0.0471], ["S", 0.3536, 0.3463, 0.9869], ["S", 0.3519, 0.3464, 0.1076], ["W", 0.8534, 0.0128, 0.0476], ["S", 0.5198, 0.6796, 0.9869], ["S", 0.5195, 0.6789, 0.1074], ["W", 0.6868, 0.1795, 0.0477], ["S", 0.354, 0.8474, 0.9872], ["S", 0.3531, 0.8459, 0.1076], ["W", 0.8543, 0.513, 0.0467], ["S", 0.5196, 0.1813, 0.9888], ["S", 0.5197, 0.1802, 0.1081], ["W", 0.0199, 0.8464, 0.0471], ["S", 0.6854, 0.5122, 0.9871], ["S", 0.6886, 0.5143, 0.1066], ["W", 0.0195, 0.3462, 0.0469], ["S", 0.6871, 0.0127, 0.9877], ["S", 0.6858, 0.0125, 0.1079], ["O", 0.0247, 0.5543, 0.5832], ["O", 0.3504, 0.2245, 0.2759], ["O", 0.5664, 0.7119, 0.7712], ["O", 0.7038, 0.8266, 0.5929], ["Ti", 0.4921, 0.9279, 0.8448], ["O", 0.8221, 0.3666, 0.6484], ["O", 0.7217, 0.5862, 0.7816], ["O", 0.336, 0.0416, 0.7284], ["Ti", 0.0814, 0.5198, 0.3708], ["Ti", 0.0393, 0.5514, 0.7389], ["Ti", 0.3294, 0.4724, 0.6291], ["O", 0.1779, 0.7139, 0.3709], ["Hf", 0.7767, 0.1921, 0.7025], ["Ti", 0.4766, 0.1078, 0.4329], ["O", 0.8978, 0.2589, 0.5401], ["O", 0.5311, 0.4491, 0.2097], ["O", 0.6733, 0.1947, 0.4592], ["O", 0.5755, 0.1544, 0.6585], ["O", 0.8468, 0.8713, 0.7835], ["O", 0.3376, 0.961, 0.835], ["O", 0.4862, 0.5046, 0.5956], ["O", 0.1297, 0.3968, 0.6204], ["O", 0.5531, 0.0544, 0.8982], ["O", 0.6719, 0.9677, 0.8232], ["O", 0.9857, 0.0297, 0.5645], ["Ti", 0.7855, 0.7571, 0.4187], ["Ti", 0.9617, 0.3548, 0.603], ["O", 0.5763, 0.2403, 0.5725], ["O", 0.2949, 0.8204, 0.567], ["O", 0.8798, 0.7382, 0.5808], ["O", 0.7038, 0.7515, 0.6872], ["Ti", 0.636, 0.3401, 0.5104], ["Ti", 0.8979, 0.7265, 0.7923], ["O", 0.994, 0.9454, 0.4495], ["O", 0.0825, 0.9318, 0.7942], ["O", 0.4401, 0.1376, 0.3673], ["Hf", 0.5571, 0.7932, 0.6478], ["O", 0.0417, 0.2162, 0.4656], ["Hf", 0.7973, 0.039, 0.5685], ["O", 0.1253, 0.1389, 0.3669], ["Ti", 0.2625, 0.8962, 0.505], ["Ti", 0.2566, 0.3044, 0.8054], ["O", 0.9653, 0.5299, 0.3107], ["O", 0.73, 0.5432, 0.67], ["Hf", 0.5851, 0.5575, 0.7248], ["Ti", 0.3305, 0.1825, 0.6826], ["Ti", 0.4696, 0.0401, 0.5955], ["O", 0.2929, 0.9465, 0.4349], ["Ti", 0.8006, 0.509, 0.3532], ["O", 0.5208, 0.6958, 0.5165], ["O", 0.8687, 0.0865, 0.7385], ["O", 0.7226, 0.4837, 0.5716], ["O", 0.4183, 0.7478, 0.8649], ["O", 0.9655, 0.6825, 0.7322], ["Ti", 0.6565, 0.3631, 0.6368], ["O", 0.8371, 0.4497, 0.4956], ["O", 0.3244, 0.2079, 0.8362], ["O", 0.741, 0.9948, 0.4934], ["Ti", 0.363, 0.6871, 0.5344], ["O", 0.3907, 0.4576, 0.7713], ["O", 0.2548, 0.2758, 0.5338], ["O", 0.796, 0.7382, 0.4908], ["Ti", 0.3628, 0.515, 0.357], ["O", 0.0559, 0.196, 0.8109], ["O", 0.389, 0.8792, 0.6591], ["O", 0.452, 0.55, 0.2955], ["O", 0.9573, 0.6719, 0.8485], ["O", 0.2453, 0.261, 0.6405], ["O", 0.4249, 0.8437, 0.77], ["Ti", 0.9826, 0.8848, 0.5176], ["O", 0.6071, 0.6239, 0.4072], ["Ti", 0.3025, 0.165, 0.3396], ["O", 0.4043, 0.6851, 0.3832], ["O", 0.1678, 0.9394, 0.3289], ["O", 0.0462, 0.7511, 0.5059], ["O", 0.1803, 0.0005, 0.5311], ["O", 0.6651, 0.4168, 0.4027], ["O", 0.2315, 0.5057, 0.5292], ["O", 0.1802, 0.4478, 0.3396], ["Ti", 0.2117, 0.3762, 0.4825], ["O", 0.8708, 0.693, 0.3747], ["Ti", 0.1895, 0.1401, 0.5789], ["O", 0.1698, 0.5867, 0.7863], ["O", 0.8922, 0.4235, 0.3921], ["O", 0.8613, 0.1625, 0.6329], ["Ti", 0.522, 0.4334, 0.4272], ["O", 0.4983, 0.3422, 0.6888], ["Ti", 0.2694, 0.0438, 0.7968], ["O", 0.5224, 0.9591, 0.4055], ["Ti", 0.4745, 0.9866, 0.7235], ["O", 0.588, 0.481, 0.4965], ["O", 0.6755, 0.4622, 0.3004], ["O", 0.786, 0.9195, 0.3964], ["Hf", 0.3668, 0.6337, 0.8009], ["O", 0.4144, 0.3609, 0.3595], ["O", 0.9939, 0.9521, 0.6897], ["O", 0.4279, 0.5834, 0.684], ["Hf", 0.6533, 0.6396, 0.5522], ["O", 0.4421, 0.0324, 0.5181], ["O", 0.3002, 0.745, 0.476], ["Ti", 0.2125, 0.7363, 0.6334], ["O", 0.5905, 0.9698, 0.592], ["Ti", 0.9885, 0.0877, 0.412], ["O", 0.3157, 0.0874, 0.6192], ["O", 0.1469, 0.5974, 0.6825], ["O", 0.3426, 0.439, 0.4341], ["O", 0.2122, 0.1776, 0.7425], ["O", 0.8579, 0.1668, 0.4023], ["O", 0.2698, 0.4522, 0.8524], ["Ti", 0.3405, 0.7936, 0.4089], ["O", 0.0944, 0.7971, 0.6409], ["Ti", 0.5003, 0.4178, 0.2777], ["O", 0.1037, 0.4639, 0.4395], ["Ti", 0.0059, 0.0362, 0.7504], ["O", 0.6185, 0.1349, 0.755], ["O", 0.3654, 0.6631, 0.6076], ["Hf", 0.9022, 0.3195, 0.4591], ["O", 0.4642, 0.2497, 0.4656], ["Ti", 0.6999, 0.9022, 0.7654], ["Hf", 0.8988, 0.7531, 0.6631], ["Ti", 0.6998, 0.0157, 0.4295], ["O", 0.9178, 0.3651, 0.741], ["Ti", 0.9194, 0.5973, 0.5451], ["O", 0.6305, 0.9506, 0.6995], ["H", 0.6136, 0.4767, 0.1887], ["H", 0.0712, 0.9067, 0.3385], ["H", 0.0051, 0.5945, 0.2823], ["H", 0.1839, 0.865, 0.3429], ["H", 0.5038, 0.1064, 0.9001], ["H", 0.9917, 0.2303, 0.8038], ["H", 0.0531, 0.7319, 0.8597], ["H", 0.2031, 0.4427, 0.8784]]}, "structure_after_r2scan": {"lattice_angstrom": [[10.97, 0.0, 0.0], [-5.485, 9.5, 0.0], [0.0, 0.0, 25.894]], "sites_fractional": [["W", 0.2186, 0.7263, 0.0377], ["S", 0.8849, 0.3928, 0.977], ["S", 0.8858, 0.393, 0.0983], ["W", 0.3852, 0.0597, 0.038], ["S", 0.052, 0.7262, 0.9769], ["S", 0.0523, 0.7266, 0.0983], ["W", 0.2189, 0.2265, 0.0375], ["S", 0.8853, 0.8931, 0.9771], ["S", 0.886, 0.8935, 0.0984], ["W", 0.3856, 0.5598, 0.0375], ["S", 0.0522, 0.2263, 0.9769], ["S", 0.0525, 0.2268, 0.0982], ["W", 0.5522, 0.8932, 0.0377], ["S", 0.2188, 0.5597, 0.9768], ["S", 0.2188, 0.5595, 0.0981], ["W", 0.5517, 0.3936, 0.0386], ["S", 0.2192, 0.0597, 0.9769], ["S", 0.2184, 0.0599, 0.0984], ["W", 0.7189, 0.7269, 0.038], ["S", 0.3864, 0.3931, 0.9772], ["S", 0.384, 0.3932, 0.0984], ["W", 0.8856, 0.0599, 0.0378], ["S", 0.553, 0.7267, 0.9771], ["S", 0.5517, 0.7263, 0.0983], ["W", 0.7188, 0.2263, 0.0379], ["S", 0.3846, 0.8929, 0.9776], ["S", 0.3853, 0.8927, 0.0984], ["W", 0.8856, 0.5596, 0.0378], ["S", 0.5518, 0.2283, 0.9783], ["S", 0.552, 0.2262, 0.0988], ["W", 0.0523, 0.8932, 0.0376], ["S", 0.7184, 0.5597, 0.9776], ["S", 0.7196, 0.5605, 0.0987], ["W", 0.052, 0.393, 0.0375], ["S", 0.7195, 0.0598, 0.9774], ["S", 0.7188, 0.0596, 0.0985], ["O", 0.0214, 0.5465, 0.588], ["O", 0.3485, 0.2097, 0.2805], ["O", 0.5566, 0.6971, 0.7733], ["O", 0.7008, 0.8187, 0.597], ["Ti", 0.4855, 0.9221, 0.8443], ["O", 0.8119, 0.3586, 0.6505], ["O", 0.7142, 0.5745, 0.7837], ["O", 0.3264, 0.0315, 0.7307], ["Ti", 0.0716, 0.502, 0.3778], ["Ti", 0.0254, 0.5451, 0.7514], ["Ti", 0.3192, 0.4615, 0.6306], ["O", 0.1667, 0.6959, 0.3775], ["Hf", 0.7645, 0.1845, 0.7065], ["Ti", 0.4633, 0.0918, 0.4453], ["O", 0.8959, 0.2491, 0.5445], ["O", 0.5318, 0.4329, 0.2119], ["O", 0.6568, 0.1997, 0.472], ["O", 0.5691, 0.1436, 0.6617], ["O", 0.8381, 0.8597, 0.7816], ["O", 0.3198, 0.9389, 0.8344], ["O", 0.477, 0.4967, 0.5956], ["O", 0.1182, 0.3918, 0.6322], ["O", 0.5568, 0.0709, 0.8891], ["O", 0.6636, 0.9506, 0.824], ["O", 0.9737, 0.018, 0.566], ["Ti", 0.7594, 0.7106, 0.418], ["Ti", 0.9538, 0.3452, 0.6081], ["O", 0.5679, 0.2315, 0.5759], ["O", 0.282, 0.8004, 0.5689], ["O", 0.8688, 0.7282, 0.5792], ["O", 0.6924, 0.7447, 0.6911], ["Ti", 0.6323, 0.3364, 0.514], ["Ti", 0.8906, 0.7162, 0.7883], ["O", 0.0083, 0.9502, 0.4546], ["O", 0.0696, 0.9212, 0.7962], ["O", 0.4232, 0.1276, 0.3789], ["Hf", 0.5469, 0.7826, 0.6493], ["O", 0.0236, 0.2017, 0.4642], ["Hf", 0.788, 0.0305, 0.572], ["O", 0.1123, 0.1235, 0.3671], ["Ti", 0.2426, 0.8718, 0.5092], ["Ti", 0.2519, 0.2935, 0.8089], ["O", 0.9603, 0.5099, 0.3163], ["O", 0.7164, 0.5385, 0.6688], ["Hf", 0.576, 0.5455, 0.7267], ["Ti", 0.3195, 0.1718, 0.6852], ["Ti", 0.4614, 0.033, 0.5995], ["O", 0.2782, 0.9271, 0.4397], ["Ti", 0.7864, 0.4747, 0.3569], ["O", 0.5144, 0.6945, 0.5198], ["O", 0.8585, 0.0803, 0.7411], ["O", 0.717, 0.4761, 0.5736], ["O", 0.412, 0.7453, 0.8682], ["O", 0.9458, 0.6844, 0.7267], ["Ti", 0.6482, 0.357, 0.6385], ["O", 0.8367, 0.4403, 0.4994], ["O", 0.32, 0.1946, 0.8378], ["O", 0.7359, 0.9899, 0.4952], ["Ti", 0.3504, 0.6716, 0.5389], ["O", 0.3864, 0.4429, 0.7741], ["O", 0.2317, 0.2534, 0.5337], ["O", 0.786, 0.7379, 0.4896], ["Ti", 0.3802, 0.525, 0.3621], ["O", 0.0498, 0.1836, 0.8142], ["O", 0.3768, 0.8707, 0.6604], ["O", 0.4517, 0.5384, 0.2988], ["O", 0.9826, 0.6272, 0.8213], ["O", 0.2367, 0.2505, 0.641], ["O", 0.4141, 0.8276, 0.7719], ["Ti", 0.9726, 0.8742, 0.5197], ["O", 0.58, 0.5965, 0.4034], ["Ti", 0.2935, 0.1524, 0.3447], ["O", 0.4224, 0.7029, 0.3841], ["O", 0.1632, 0.9242, 0.3311], ["O", 0.0337, 0.7357, 0.5064], ["O", 0.167, 0.9777, 0.5389], ["O", 0.6533, 0.4016, 0.4091], ["O", 0.2253, 0.4857, 0.538], ["O", 0.1894, 0.4503, 0.3506], ["Ti", 0.1922, 0.3658, 0.4846], ["O", 0.8606, 0.6599, 0.3769], ["Ti", 0.1768, 0.1259, 0.5811], ["O", 0.1678, 0.551, 0.7875], ["O", 0.874, 0.3847, 0.3941], ["O", 0.849, 0.1526, 0.6366], ["Ti", 0.4962, 0.3982, 0.431], ["O", 0.4892, 0.3302, 0.6906], ["Ti", 0.2573, 0.03, 0.7989], ["O", 0.5169, 0.9573, 0.4167], ["Ti", 0.461, 0.9707, 0.7256], ["O", 0.5875, 0.4795, 0.4965], ["O", 0.6603, 0.43, 0.305], ["O", 0.7851, 0.8836, 0.3973], ["Hf", 0.3639, 0.6198, 0.807], ["O", 0.3967, 0.3467, 0.3647], ["O", 0.9853, 0.9536, 0.6886], ["O", 0.4202, 0.5684, 0.6855], ["Hf", 0.6449, 0.6316, 0.5527], ["O", 0.4246, 0.0182, 0.5212], ["O", 0.2874, 0.7228, 0.4786], ["Ti", 0.1931, 0.7231, 0.6375], ["O", 0.5806, 0.959, 0.5938], ["Ti", 0.9781, 0.0662, 0.4139], ["O", 0.3094, 0.0775, 0.6227], ["O", 0.1277, 0.6047, 0.6918], ["O", 0.3345, 0.4355, 0.4411], ["O", 0.2024, 0.1681, 0.7447], ["O", 0.8218, 0.1244, 0.4055], ["O", 0.2799, 0.4426, 0.8586], ["Ti", 0.3322, 0.7852, 0.4131], ["O", 0.0812, 0.7926, 0.6392], ["Ti", 0.4926, 0.3995, 0.2791], ["O", 0.0829, 0.4473, 0.4484], ["Ti", 0.9956, 0.0296, 0.7515], ["O", 0.6049, 0.1181, 0.7588], ["O", 0.3528, 0.652, 0.6124], ["Hf", 0.8763, 0.2856, 0.4626], ["O", 0.446, 0.2391, 0.4741], ["Ti", 0.688, 0.8879, 0.7654], ["Hf", 0.8849, 0.7538, 0.6614], ["Ti", 0.6826, 0.9608, 0.4297], ["O", 0.8992, 0.3629, 0.7447], ["Ti", 0.9144, 0.5847, 0.5479], ["O", 0.6185, 0.9393, 0.7009], ["H", 0.6129, 0.471, 0.1896], ["H", 0.0641, 0.8938, 0.3305], ["H", 0.0062, 0.585, 0.2915], ["H", 0.1678, 0.8498, 0.3507], ["H", 0.5283, 0.1408, 0.8869], ["H", 0.9833, 0.2168, 0.8134], ["H", 0.0675, 0.6732, 0.8416], ["H", 0.2253, 0.436, 0.8888]]}, "definitions": "The barrier for holes is the channel's valence edge less the insulator's, and that for electrons is the insulator's conduction edge less the channel's. By our own rule, the glass's valence edge passes over one filled level for every 20 anions, which in oxides usually puts it 0.2 to 0.7 eV under the highest, and with nitrogen can put it further. Its conduction edge passes over up to as many empty levels that are spread over fewer than ten atoms.", "run_times": ["r²SCAN and HSE06 on the channel in our DFT code, 2 runs (3 to 12 atoms): 22 to 28 s each on 16 vCPUs (AMD EPYC, Intel Xeon).", "melt, quench and vibrations of the glass with PET-MAD, 6 runs (105 atoms): 1,801 to 2,863 s each on 4 vCPUs (AMD EPYC).", "r²SCAN relaxation of the glass in our DFT code, 6 runs (105 atoms): 238 to 705 s each on 16 vCPUs (AMD EPYC, Intel Xeon).", "levels of the glass in our DFT code, once with HSE06 and twice with dielectric-dependent PBE0, 6 runs (105 atoms): 349 to 1,155 s each on 16 vCPUs (AMD EPYC, Intel Xeon).", "melt and quench of the film with PET-MAD, 16 runs (132 atoms): 1,575 to 3,360 s each on 4 vCPUs (AMD EPYC).", "relaxation of the sheet on the film with PET-MAD and D3, 16 runs (168 atoms): 406 to 713 s each on 4 vCPUs (AMD EPYC).", "r²SCAN+rVV10 relaxation of the stack in our DFT code, 16 runs (168 atoms): 66 to 275 s each on 16 vCPUs (AMD EPYC, Intel Xeon)."]}